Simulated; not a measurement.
{"formula": "SnSb2Te3", "space_group": "P-3m1", "property": "Bader charges", "method": {"name": "r²SCAN+rVV10, with Bader's analysis of the density", "program": "our DFT code", "known_error": "In our tests on over 100 crystals, our DFT code's and VASP's mean charges of an element differed by 0.01 e in the median, and by about 0.3 e at most, in perchlorates, where our DFT code's match a calculation with all the electrons."}, "notes": ["Sites are numbered by element in the order of the structure's list, and are given only where an element's atoms differ by 0.05 e or more.", "A Bader charge is not an oxidation state: in a salt it's usually smaller, and in an alloy it also counts how the atoms share the space.", "Our own script averages the atoms' charges, and gives any maximum of the density on a bond between two like atoms of a non-metal or metalloid to those atoms.", "Electrons between the atoms, as in an electride, count as an atom's unless the density has a maximum there.", "The values leave out spin–orbit coupling."], "values": {"mean_charges_e": {"Sn": 0.7, "Sb": 0.33, "Te": -0.46}, "charges_of_unlike_sites_e": {"Sb1": 0.58, "Sb2": 0.08, "Te1": -0.51, "Te2": -0.33, "Te3": -0.53}, "mean_basin_volumes_Å3": {"Sn": 24.0, "Sb": 28.6, "Te": 36.7}}, "structure": {"cell": {"a": 4.248, "c": 24.48}, "sites": [["Sn", "2d", "1/3", "2/3", 0.2062], ["Sb", "2c", 0, 0, 0.3691], ["Sb", "2d", "1/3", "2/3", 0.9683], ["Te", "2c", 0, 0, 0.1368], ["Te", "2d", "1/3", "2/3", 0.4402], ["Te", "2d", "1/3", "2/3", 0.711]], "relaxed_in": "r²SCAN+rVV10", "starting_structure": "a calculated one, made by putting other elements into a structure from the Materials Project or the Crystallography Open Database and relaxing it with the learned potential PET-OMat"}, "ground_state": {"method": "r²SCAN+rVV10", "program": "our DFT code", "energy_above_hull_meV_per_atom": 23, "magnetic_order": "none"}, "run_times": {"this_property": ["Our DFT code, r²SCAN+rVV10 single point with Bader charges (12 atoms, 288 k-points): 13 s on 16 vCPUs (AMD EPYC)."]}}